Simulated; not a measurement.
{"formula": "YScPdAg", "space_group": "F-43m", "property": "relaxed structure and formation energy", "method": {"name": "r²SCAN", "program": "dft", "known_error": "On alloys and other crystals with few anions or none in our tests, it missed measured formation enthalpies by 0.05 eV per atom and volumes by 1.5% on average. Its competing phases and elements may have used any of our builds. Put on one zero, their energies agreed within 0.13 meV per atom in nine of ten, but about one magnetic run in fifty ended in another state."}, "notes": ["A learned potential took the relaxation's first steps, and DFT finished it. No distortion of lower symmetry was looked for, except any that an order of spins or orbitals brings, so the crystal may be unstable against one.", "The hull is built from a list of measured and predicted phases of these elements, in the same method. Most of those were relaxed by a learned potential and then loosely by DFT, which in a few left the potential's cell as it was.", "In our tests the cohesive energies of 22 transition metals missed by 0.4 eV per atom on average, and a compound carries its elements' errors in proportion.", "The states at the Fermi level are averaged over about 0.1 eV.", "Our list of phases has no other structure of this formula, so none was compared."], "structure": {"cell": {"a": 6.925}, "sites": [["Y", "4a", 0, 0, 0], ["Sc", "4b", 0.5, 0.5, 0.5], ["Pd", "4c", 0.25, 0.25, 0.25], ["Ag", "4d", 0.75, 0.75, 0.75]], "relaxed_in": "r²SCAN", "before_relaxation": {"source": "a calculated one from the Alexandria database", "space_group": "F-43m", "cell": {"a": 6.962}, "sites": [["Y", "4a", 0, 0, 0], ["Sc", "4b", 0.5, 0.5, 0.5], ["Pd", "4c", 0.25, 0.25, 0.25], ["Ag", "4d", 0.75, 0.75, 0.75]]}}, "values": {"formation_energy_eV_per_atom": -0.559, "energy_above_hull_meV_per_atom": 57, "cohesive_energy_eV_per_atom": 4.34, "band_gap_eV": 0.0, "states_at_fermi_level_per_eV_per_atom": 0.71, "unenhanced_sommerfeld_coefficient_mJ_per_K2_per_mol_of_atoms": 1.67, "density_g_per_cm3": 6.96, "volume_Å3_per_atom": 20.75, "magnetic_order": "none", "dimensions_of_bonding": 3, "is_polar": false, "nearest_neighbours_Å": {"Sc–Pd": 3.0, "Y–Ag": 3.0}, "neighbours": {"Y": "4 Ag at 3.00 Å, 4 Pd at 3.00 Å and 6 Sc at 3.46 Å", "Sc": "4 Pd at 3.00 Å, 4 Ag at 3.00 Å and 6 Y at 3.46 Å", "Pd": "4 Sc at 3.00 Å, 4 Y at 3.00 Å and 6 Ag at 3.46 Å", "Ag": "4 Y at 3.00 Å, 4 Sc at 3.00 Å and 6 Pd at 3.46 Å"}, "lowest_mixture_of_other_formulas": [{"formula": "YAg", "space_group": "Pm-3m", "share_of_atoms": 0.5, "formation_energy_eV_per_atom": -0.323, "structure_is_from": "the Materials Project"}, {"formula": "ScPd", "space_group": "Pm-3m", "share_of_atoms": 0.5, "formation_energy_eV_per_atom": -0.908, "structure_is_from": "the Materials Project"}], "energy_above_that_mixture_meV_per_atom": 57}, "notes_on_the_results": {"notes": ["The formation energy is relative to hcp Y (ferromagnetic in r²SCAN, unlike the real metal; the moments lower that metal by about 40 meV per Y atom), hcp Sc (ferromagnetic in r²SCAN, unlike the real metal; the moments lower that metal by about 40 meV per Sc atom), fcc Pd (ferromagnetic in r²SCAN, unlike the real metal; the moments lower that metal by about 10 meV per Pd atom) and fcc Ag.", "No lower state came from starting with parallel or opposed spins."]}, "run_times": {"relaxation_and_ground_state": ["The learned potential PET-MAD, first guess at the structure, which DFT may not use (4 atoms): 13 s on 4 vCPUs (AMD EPYC).", "r²SCAN single point, 14 runs: from 5 s (4 atoms, 8×8×8 k-mesh, light settings) to 39 s (8 atoms, 216 k-points, spin-polarised, light settings) on 4 vCPUs (Intel Xeon), summing to 3.2 min.", "r²SCAN relaxation, 2 runs (4 atoms, 4 steps): 9 s (432 k-points) and 17 s (14×14×14 k-mesh) on 4 vCPUs (Intel Xeon).", "r²SCAN single point with band energies (4 atoms, 8×8×8 k-mesh, bands at 108 k-points): 16 s on 4 vCPUs (Intel Xeon).", "Together these used 16 vCPU-minutes."]}}